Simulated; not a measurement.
{"formula": "AgAu7Ga3", "space_group": "C2/m", "property": "Bader charges", "method": {"name": "r²SCAN, with Bader's analysis of the density", "program": "our DFT code", "known_error": "In our tests on over 100 crystals, our DFT code's and VASP's mean charges of an element differed by 0.01 e in the median, and by about 0.3 e at most, in perchlorates, where our DFT code's match a calculation with all the electrons."}, "notes": ["A Bader charge is not an oxidation state: in a salt it's usually smaller, and in an alloy it also counts how the atoms share the space.", "Our own script averages the atoms' charges, and gives any maximum of the density on a bond between two like atoms of a non-metal or metalloid to those atoms.", "Electrons between the atoms, as in an electride, count as an atom's unless the density has a maximum there.", "The values leave out spin–orbit coupling."], "values": {"mean_charges_e": {"Ag": 0.27, "Au": -0.36, "Ga": 0.75}, "mean_basin_volumes_Å3": {"Ag": 18.0, "Au": 21.0, "Ga": 13.2}}, "structure": {"cell": {"a": 8.366, "b": 9.412, "c": 5.692, "beta": 114.25}, "sites": [["Ag", "2a", 0, 0, 0], ["Au", "2c", 0, 0, 0.5], ["Au", "4i", 0.3173, 0, 0.4549], ["Au", "8j", 0.1773, 0.2694, 0.1791], ["Ga", "2b", 0, 0.5, 0], ["Ga", "4h", 0, 0.2694, 0.5]], "relaxed_in": "r²SCAN", "starting_structure": "a calculated one from the Alexandria database"}, "ground_state": {"method": "r²SCAN", "program": "our DFT code", "energy_above_hull_meV_per_atom": 90, "magnetic_order": "none"}, "run_times": {"this_property": ["Our DFT code, r²SCAN single point with Bader charges (11 atoms, 441 k-points): 42 s on 16 vCPUs (Intel Xeon)."]}}